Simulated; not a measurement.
{"formula": "Sr2NiWO6", "space_group": "I4/m", "property": "effective masses", "method": {"name": "r²SCAN+U without spin–orbit coupling or phonons, as the bare bands' conductivity masses, averaged over each edge's carriers at 300 K", "program": "The DFT code and BoltzTraP2 26.3.1", "known_error": "We have no test on magnets or on bands as narrow as its electrons', whose masses depend strongly on the functional and the U, and whose real carriers often hop as small polarons."}, "notes": ["A carrier's mass is the harmonic mean over directions.", "The distance to the next band is the least at one k-point, among the states within 0.1 eV of the edge.", "The masses are averaged over magnetic domains.", "Spin–orbit coupling on its heavy atoms can change the masses markedly.", "The moments are held in their order, which a real crystal may have lost at 300 K. Another order, even of nearly the same energy, can halve or double a heavy mass.", "Values are capped at 50 mₑ. A heavier mass is only rough, and the interpolation's noise can make it far too light.", "These masses can depend strongly on the U, and with the same U two codes differed by a quarter in one of our tests. Real carriers in such a crystal may hop as small polarons, which are left out.", "The remaining notes are on the crystal's structure and ground state.", "In our tests on oxides of divalent Mn or Ni, the gap in r²SCAN with a U was mostly too narrow, by up to 1.8 eV.", "r²SCAN+U can choose the wrong magnetic order, or give one to a crystal that really has none."], "caution": "Some of these results are doubtful; see the notes after them.", "structure": {"cell": {"a": 5.555, "c": 7.968}, "sites": [["Sr", "4d", 0, 0.5, 0.25], ["Ni", "2a", 0, 0, 0], ["W", "2b", 0, 0, 0.5], ["O", "4e", 0, 0, 0.2591], ["O", "8h", 0.222, 0.2962, 0]], "relaxed_in": "r²SCAN+U (U = 2.4 eV on Ni and 3 eV on W)", "starting_structure": "a measured one from the Crystallography Open Database"}, "values": {"electron_mass_mₑ": 3.1, "electron_masses_by_direction_mₑ": {"in the ab plane": 2.8, "along c": 3.8}, "electron_density_of_states_mass_mₑ": 4.7, "effective_density_of_conduction_states_at_300_K_per_cm3": 2.6e+20, "distance_to_the_next_conduction_band_of_its_spin_eV": 0.08, "hole_mass_mₑ": 2.7, "hole_masses_by_direction_mₑ": {"in the ab plane": 1.8, "along c": "over 50"}, "hole_density_of_states_mass_mₑ": 6.1, "effective_density_of_valence_states_at_300_K_per_cm3": 3.8e+20, "distance_to_the_next_valence_band_of_its_spin_eV": 0.13}, "ground_state": {"method": "r²SCAN+U", "program": "dft", "energy_above_hull_meV_per_atom": 0, "magnetic_order": "antiferromagnetic"}, "notes_on_the_results": {"notes": ["Holes: 1.82 mₑ in the ab plane and 110 along c, with a harmonic mean of 2.70. Their density-of-states mass, with all bands and valleys, is 6.09 mₑ. At the edge's own wavevector, the next band of its spin lies 0.30 eV lower. Among the states within 0.1 eV of the edge, that vertical distance falls to about 0.13 eV.", "The magnetic cell is twice as large as the crystal's primitive cell. That folds the bands, so the next band can be the same one, brought from another wavevector.", "A check of the slopes at some points suggests that the interpolation makes the electrons about 7% too light."]}, "run_times": {"this_property": ["r²SCAN+U single point with band energies, 5 runs (20 atoms, 256 k-points, spin-polarised): from 2.3 min (bands at 270 k-points) to 4.0 min (bands at 295 k-points) on 16 vCPUs, summing to 15 min.", "BoltzTraP2, band interpolation and Boltzmann transport (20 atoms, 22 bands, 655 irreducible k-points): 27 s on 4 vCPUs (AMD EPYC).", "Together these used 4.2 vCPU-hours."]}}